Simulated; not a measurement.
{"formula": "NiN2Se2", "space_group": "C2/m", "property": "Seebeck coefficient against doping and temperature", "of": {"carriers": "holes"}, "method": {"name": "Boltzmann equation at a constant relaxation time, on r²SCAN's bands with spin–orbit coupling and without rVV10", "program": "The DFT code and BoltzTraP2 26.3.1", "known_error": "In our tests on six undoped semimetals at 300 K, it had the wrong sign in four, and missed the measured coefficients by 9 to 177 μV/K. In later tests with the DFT code on ScAs and WSi₂, whose bands overlap by over 1 eV, it had the right signs, and missed their small coefficients by up to 7 μV/K. In our tests on 18 doped crystals with gaps under 1 eV in r²SCAN, it missed 76 measured coefficients by 24 μV/K in the median, and nine in ten by under 100. Our checks add no k-points between the lines that a note describes, so a value can occasionally be off by several times what they show, above all where many bands cross near an edge, as in a supercell."}, "notes": ["Each mass is that of one parabolic band with as many holes and the same conductivity or Seebeck coefficient. Those are of the holes alone, and count the undoped crystal's own among them.", "While one sign of carrier conducts, the coefficient depends on how the relaxation time changes with energy, and not on its length. The second set of values has scattering in proportion to the density of states, which in doped crystals missed measurements by more, nearly always falling short, and sometimes had the wrong sign.", "Doping only moves the Fermi level in the static crystal's bands, which is crude at 10²¹ per cm³. Phonon drag and polarons are left out, and whether the crystal can be so doped or so heated isn't calculated."], "caution": "Some of these results are doubtful; see the notes after them.", "structure": {"cell": {"a": 6.052, "b": 3.483, "c": 9.513, "beta": 96.34}, "sites": [["Ni", "2a", 0, 0, 0], ["N", "4i", 0.0442, 0, 0.4528], ["Se", "4i", 0.3559, 0, 0.1322]], "relaxed_in": "r²SCAN+rVV10", "starting_structure": "a calculated one from the Alexandria database"}, "values": {"net_doping_per_cm3": [1e+18, 1e+19, 1e+20, 1e+21], "seebeck_coefficient_microvolt_per_K": {"300 K": [-47, -24, 73, 26], "600 K": [-75, -69, -8, 44], "900 K": [-82, -79, -48, 60]}, "seebeck_coefficient_with_scattering_by_density_of_states_microvolt_per_K": {"300 K": [128, 127, 80, 3], "600 K": [88, 88, 77, -10], "900 K": [60, 60, 56, -5]}, "seebeck_coefficient_by_axis_microvolt_per_K": {"best conducting": {"300 K": [-34, -13, 75, 25], "600 K": [-68, -62, -2, 43], "900 K": [-77, -74, -44, 58]}, "second": {"300 K": [-53, -30, 73, 27], "600 K": [-79, -73, -11, 46], "900 K": [-84, -81, -50, 62]}, "third": {"300 K": [-312, -325, -472, null], "600 K": [-284, -288, -332, 305], "900 K": [-255, -256, -268, 195]}}, "conductivity_over_relaxation_time_1e18_per_ohm_m_s": {"300 K": [3.0, 3.0, 5.0, 27], "600 K": [8.6, 8.5, 8.6, 25], "900 K": [14, 14, 14, 24]}, "conductivity_over_relaxation_time_by_axis_1e18_per_ohm_m_s": {"best conducting": {"300 K": [4.5, 4.6, 7.8, 41], "600 K": [13, 13, 13, 38], "900 K": [22, 22, 21, 36]}, "second": {"300 K": [4.4, 4.4, 7.2, 39], "600 K": [13, 13, 13, 37], "900 K": [21, 21, 21, 35]}, "third": {"300 K": [0.1, 0.087, 0.014, null], "600 K": [0.17, 0.17, 0.099, 0.043], "900 K": [0.23, 0.22, 0.18, 0.094]}}, "undoped_seebeck_coefficient_microvolt_per_K": {"300 K": -49, "600 K": -76, "900 K": -82}, "undoped_seebeck_coefficient_with_scattering_by_density_of_states_microvolt_per_K": {"300 K": 128, "600 K": 88, "900 K": 60}, "undoped_seebeck_coefficient_by_axis_microvolt_per_K": {"best conducting": {"300 K": -37, "600 K": -69, "900 K": -78}, "second": {"300 K": -55, "600 K": -80, "900 K": -84}, "third": {"300 K": -311, "600 K": -284, "900 K": -255}}, "undoped_conductivity_over_relaxation_time_1e18_per_ohm_m_s": {"300 K": 3.0, "600 K": 8.6, "900 K": 14}, "undoped_conductivity_over_relaxation_time_by_axis_1e18_per_ohm_m_s": {"best conducting": {"300 K": 4.5, "600 K": 13, "900 K": 22}, "second": {"300 K": 4.4, "600 K": 13, "900 K": 21}, "third": {"300 K": 0.1, "600 K": 0.17, "900 K": 0.23}}, "undoped_carriers_of_each_sign_per_cm3": {"300 K": 3.6e+19, "600 K": 1.2e+20, "900 K": 2.3e+20}, "fermi_level_below_the_valence_band_top_eV": {"300 K": [0.01, 0.02, 0.06, 0.37], "600 K": [0.05, 0.05, 0.08, 0.35], "900 K": [0.09, 0.09, 0.11, 0.33]}, "conductivity_mass_in_electron_masses": {"300 K": [0.57, 0.58, 0.61, 1.1], "600 K": [0.68, 0.68, 0.71, 1.1], "900 K": [0.82, 0.83, 0.85, 1.2]}, "seebeck_mass_in_electron_masses": {"300 K": [0.87, 0.86, 0.75, 0.86], "600 K": [0.7, 0.7, 0.68, 0.75], "900 K": [0.7, 0.7, 0.7, 0.8]}, "highest_power_factor_over_relaxation_time_1e10_W_per_m_K2_s": {"300 K": 2.9, "600 K": 5.7, "900 K": 8.6}, "doping_at_that_power_factor_per_cm3": {"300 K": 1e+20, "600 K": 7e+20, "900 K": 1e+21}, "seebeck_coefficient_at_that_power_factor_microvolt_per_K": {"300 K": 69, "600 K": 54, "900 K": 60}, "gap_of_these_bands_eV": 0.03}, "ground_state": {"method": "r²SCAN+rVV10", "program": "dft", "energy_above_hull_meV_per_atom": 43, "magnetic_order": "none"}, "notes_on_the_results": {"notes": ["The undoped crystal's own electrons and holes change the coefficient by 10 μV/K or more up to 10²⁰ per cm³ at 300 K, up to 10²⁰ at 600 K and up to 10²⁰ at 900 K, and the second set's often at heavier doping and lower temperature too. Those values, of which some even have their sign reversed, hang on the gap, and on giving electrons and holes the same relaxation time. r²SCAN usually makes a gap too narrow. HSE06 gives these bands a gap of 0.30 eV.", "The bands have a gap of 0.03 eV, against a gap of 0.18 eV without spin–orbit coupling. A narrow gap or an overlap can change much with the method, and these results with it.", "Within 0.3 eV of their top, the valence bands have maxima at Γ (one valley) and at Γ (one valley, 0.28 eV lower).", "The sums count the calculated bands' states within 1.2 eV of the band edges, with BoltzTraP2's limit on the Fermi function's argument (fd._FD_XMAX) set to 60. For the second set, our script finds the mean squared velocity at each energy in bins of 0.005 meV, on up to eight randomly shifted k-meshes.", "BoltzTraP2 interpolated the bands from 1,421 k-points that symmetry leaves distinct, and misses further points near the edges by about 2 meV. The crystal's lattice planes lie up to 9.5 Å apart, so each k-point near a band edge was put on a line of 16 across the zone, at right angles to those planes. As a check, the sums were repeated with lines of half as many, and with a Fourier series that is smoother from one line to the next, and on a coarser mesh of the interpolated bands, each time with other random shifts. That changes the given tables of Seebeck coefficients and conductivities by 4% or less, with a coefficient's size taken as at least 86 μV/K and at most 500. Any that it changes by over 5%, or doesn't give, is null, as is an axis's coefficient wherever its conductivity is. So is any mass or power factor that rests on one, or itself changes by over 10%, or whose best doping isn't settled.", "The undoped values hang on the gap, and the coefficient above all on the assumption that electrons and holes have the same relaxation time. At 300, 600 and 900 K the two sets disagree even in its sign, so the bands alone don't settle it.", "The values without an axis are for grains of all orientations side by side. In so low a symmetry the axes are the conductivity's principal ones, which are found anew at each doping and temperature. It can conduct under 5% as well along the third as it does at best, so the coefficient there is of little use, and a few carriers of the other sign can set it.", "The highest power factor is sought among the dopings of 10¹⁷ to 10²¹ per cm³ that give the coefficient the carriers' own sign, and leave the Fermi level within 0.5 eV of the gap. At 900 K it is still rising at one of those limits. At 300, 600 and 900 K its coefficient is under 100 μV/K in size, so the carriers' own conduction of heat would leave a poor thermoelectric.", "The remaining notes are on the crystal's structure and ground state.", "In r²SCAN+rVV10, a gap as narrow as this crystal's is often half the real one, or less."]}, "run_times": {"this_property": ["r²SCAN single point, 2 runs (5 atoms): 7 s (98 k-points) and 13 s (432 k-points) on 4 vCPUs (AMD EPYC).", "r²SCAN single point with band energies, 3 runs (5 atoms, 225 k-points): from 8 s (bands at 45 k-points) to 17 s (bands at 339 k-points) on 4 vCPUs (AMD EPYC), summing to 34 s.", "r²SCAN+SOC single point with band energies, 3 runs (5 atoms, 192 k-points): from 22 s (bands at 302 k-points) to 29 s (bands at 125 k-points) on 16 vCPUs (Intel Xeon), summing to 75 s.", "r²SCAN+SOC single point with band energies, 4 runs (5 atoms, 192 k-points): from 48 s to 70 s (both of those: bands at 194 k-points) on 4 vCPUs (Intel Xeon), summing to 3.7 min.", "BoltzTraP2, band interpolation and Boltzmann transport, 4 runs (5 atoms, 5 bands): from 32 s (893 irreducible k-points) to 56 s (1,421 irreducible k-points) on 4 vCPUs (Intel Xeon), summing to 2.7 min.", "BoltzTraP2, band interpolation and search for valleys (5 atoms, 5 bands, 650 irreducible k-points): 10 s on 4 vCPUs (AMD EPYC).", "Together these used 50 vCPU-minutes."]}}